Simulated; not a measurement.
{"formula": "ScFeCo", "space_group": "Imma", "property": "relaxed structure and formation energy", "method": {"name": "r²SCAN", "program": "dft", "known_error": "On magnetic metals in our tests, it missed measured formation enthalpies by 0.08 eV per atom and volumes by 2% on average. Its competing phases and elements may have used any of our builds. Put on one zero, their energies agreed within 0.13 meV per atom in nine of ten, but about one magnetic run in fifty ended in another state."}, "notes": ["A learned potential took the relaxation's first steps, and DFT finished it. No distortion of lower symmetry was looked for, except any that an order of spins or orbitals brings, so the crystal may be unstable against one.", "The hull is built from a list of measured and predicted phases of these elements, in the same method. Most of those were relaxed by a learned potential and then loosely by DFT, which in a few left the potential's cell as it was.", "In our tests the cohesive energies of 22 transition metals missed by 0.4 eV per atom on average, and a compound carries its elements' errors in proportion.", "The states at the Fermi level are averaged over about 0.1 eV.", "The formation energy is relative to hcp Sc (ferromagnetic in r²SCAN, unlike the real metal; the moments lower that metal by about 40 meV per Sc atom), ferromagnetic bcc Fe and ferromagnetic fcc Co (lower in r²SCAN than its usual form).", "Our list of phases has no other structure of this formula, so none was compared.", "r²SCAN puts the magnetic metals Cr, Fe and Co too low in energy beside many of their compounds, so one that has been made can seem unstable, most of all where that element is among its competing phases. In our tests, the formation energies of CoSb, Co₂P, Zr₂Co, HfCo₂, FeGe, FeSi and Cr₃Si lay about 0.1 to 0.2 eV per atom above measured ones, but those of Pt's alloys with Cr or Fe (CrPt₃, FePt, FePt₃ and Fe₃Pt) lay about as far below.", "r²SCAN can give a metal moments that are too large, or that the real one lacks, and can choose the wrong order."], "values": {"formation_energy_eV_per_atom": -0.274, "energy_above_hull_meV_per_atom": 0, "cohesive_energy_eV_per_atom": 4.75, "band_gap_eV": 0.0, "states_at_fermi_level_per_eV_per_atom": 0.5, "unenhanced_sommerfeld_coefficient_mJ_per_K2_per_mol_of_atoms": 1.18, "density_g_per_cm3": 6.21, "volume_Å3_per_atom": 14.24, "magnetic_order": "ferrimagnetic", "kind_of_order_is_decided_in_this_method": true, "net_moment_μB_per_formula_unit": 3.08, "dimensions_of_bonding": 3, "is_polar": false, "nearest_neighbours_Å": {"Fe–Co": 2.46, "Sc–Co": 2.82}, "neighbours": {"Sc": "6 Co (2 at 2.82 and 4 at 2.94 Å), 6 Fe (2 at 2.87 and 4 at 2.92 Å) and 4 Sc (2 at 3.01 and 2 at 3.05 Å)", "Fe": "4 Co at 2.46 Å, 2 Fe at 2.51 Å and 6 Sc (2 at 2.87 and 4 at 2.92 Å) [icosahedron]", "Co": "4 Fe at 2.46 Å, 2 Co at 2.50 Å and 6 Sc (2 at 2.82 and 4 at 2.94 Å) [icosahedron]"}, "lowest_mixture_of_other_formulas": [{"formula": "Sc4Fe5Co3", "space_group": "P2", "share_of_atoms": 0.667, "formation_energy_eV_per_atom": -0.265, "structure_is_from": "our own calculations"}, {"formula": "Sc2FeCo3", "space_group": "R-3m", "share_of_atoms": 0.333, "formation_energy_eV_per_atom": -0.281, "structure_is_from": "Alexandria"}], "energy_above_that_mixture_meV_per_atom": -4}, "structure": {"cell": {"a": 5.02, "b": 4.999, "c": 6.807}, "sites": [["Sc", "4e", 0, 0.25, 0.6286], ["Fe", "4c", 0.25, 0.25, 0.25], ["Co", "4a", 0, 0, 0]], "relaxed_in": "r²SCAN", "before_relaxation": {"source": "a calculated one from the Open Quantum Materials Database", "space_group": "Imma", "cell": {"a": 4.878, "b": 4.988, "c": 6.818}, "sites": [["Sc", "4e", 0, 0.25, 0.6255], ["Fe", "4c", 0.25, 0.25, 0.25], ["Co", "4a", 0, 0, 0]]}}, "notes_on_the_results": {"notes": ["The relaxed crystal is itself among the listed phases, one built by analogy with a form of YFeCo."]}, "run_times": {"relaxation_and_ground_state": ["The learned potential PET-OMat, first guess at the structure, which DFT may not use (6 atoms): 9 s on 4 vCPUs (Intel Xeon).", "r²SCAN single point, 2 runs (6 atoms, spin-polarised): 17 s (5×5×5 k-mesh) and 26 s (7×7×7 k-mesh, light settings) on 4 vCPUs (AMD EPYC).", "r²SCAN relaxation, 5 runs (spin-polarised): from 9 s (6 atoms, 8×8×8 k-mesh, 7 steps) to 44 s (12 atoms, 256 k-points, 7 steps) on 16 vCPUs (AMD EPYC), summing to 2.3 min.", "r²SCAN single point, 12 runs: from 7 s (6 atoms, 7×7×7 k-mesh, light settings) to 56 s (12 atoms, 192 k-points, spin-polarised, light settings) on 4 vCPUs (AMD EPYC), summing to 4.6 min.", "r²SCAN single point, 7 runs (spin-polarised): from 12 s (6 atoms, 7×7×7 k-mesh, light settings) to 33 s (12 atoms, 500 k-points) on 16 vCPUs (AMD EPYC), summing to 2.5 min.", "r²SCAN single point with band energies (6 atoms, 10×10×10 k-mesh, bands at 369 k-points, spin-polarised): 13 s on 16 vCPUs (AMD EPYC).", "Together these used 1.7 vCPU-hours."]}}